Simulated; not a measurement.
{"formula": "KY3F10", "space_group": "Fm-3m", "property": "point defect", "of": {"defect": "Mg on Y's site"}, "method": {"name": "DD-RSH-CAM supercell at one k-point, with the atoms held where r²SCAN left them after a search in PBEsol, and corrected for its size", "program": "VASP 6.6.1, with our DFT code for the band gap and the permittivities, and pydefect 0.10.1 for the correction", "known_error": "Four deep acceptors' levels were 0.4 to 1.2 eV deeper than measured."}, "notes": ["Charges from +1 to −1 were calculated, in a supercell of 112 atoms whose images lie 11.5 Å apart. There, at one mean-value k-point, away from Γ, VASP relaxed ten defect structures with PBEsol, and then, with r²SCAN, the best at each charge that the defect held. A relaxation stops, often at its first step in the second functional, once it is predicted to gain under 4 meV more in the first or 8 meV in the second, and that gain is counted. One that runs out of steps may have up to 50 meV left. The size correction (after Kumagai and Oba) uses a static permittivity of 9.4.", "VASP then ran DD-RSH-CAM on four of the defect's structures and on the perfect cell, with the atoms held. Those are the states that were stable in r²SCAN or might become so, and the hybrid hasn't tested any other charge. The valence-band top is the perfect cell's highest level, moved by r²SCAN's step from its k-point to the true top, and the gap of 12.9 eV is DD-RSH-CAM's by our DFT code. DD-RSH-CAM's share of exact exchange falls from 100% at short range to 43% at long range, which is the inverse of the crystal's electronic permittivity, and is half way between at 0.3 Å.", "The remaining notes are on the crystal's structure and ground state.", "The gap of a halide in r²SCAN is typically 25 to 35% too narrow, by our tests."], "caution": "Some of these results are doubtful; see the notes after them.", "values": {"stable_charges": null, "transition_levels": null}, "structure": {"cell": {"a": 11.54}, "sites": [["K", "8c", 0.25, 0.25, 0.25], ["Y", "24e", 0.2599, 0, 0], ["F", "32f", 0.3879, 0.3879, 0.3879], ["F", "48h", 0, 0.1659, 0.1659]], "relaxed_in": "r²SCAN", "starting_structure": "a measured one from the Crystallography Open Database"}, "ground_state": {"method": "r²SCAN", "program": "our DFT code", "energy_above_hull_meV_per_atom": 0, "magnetic_order": "none"}, "notes_on_the_results": {"notes": ["Its levels in DD-RSH-CAM aren't settled, since not every run finished soundly.", "Counting from the valence-band top, the study from r²SCAN's energies, in HSE06's gap of 9.2 eV, has (+1/0) unsettled at 0.23 eV; (0/−1) at 3.14 eV. That puts (0/−1) 6.02 eV below HSE06's conduction-band bottom. That study's energy at a charge of 0 isn't plain r²SCAN's, whose self-interaction tends to spread a carrier. The trapped hole's energy is taken from its orbital, as calculated in the same structure without that carrier. Not all of that study's levels are settled.", "These further numbers aren't settled. By DD-RSH-CAM's own states, at +1, 0 and −1, (+1/0) lies 3.79 eV above the valence-band top, and (0/−1) lies 4.33 eV above the valence-band top."]}, "run_times": {"this_property": ["Our DFT code, r²SCAN DFPT permittivity and Born charges with their ground state (28 atoms, 3×3×3 k-mesh, further k-points of its own for the field's response): 13 s on 16 vCPUs (AMD EPYC).", "Our DFT code, RPA@r²SCAN dielectric matrix at one q-point with its ground state (28 atoms, 1 k-point, 1,603 empty bands, 150 eV screening cutoff): 23 s on 16 vCPUs (AMD EPYC).", "Our DFT code, DD-RSH-CAM single point (28 atoms, 16 k-points): 49 s on 16 vCPUs (Intel Xeon).", "Our DFT code, r²SCAN single point (28 atoms, 3×3×3 k-mesh): 7 s on 4 vCPUs (AMD EPYC).", "Our DFT code, HSE06 single point (28 atoms, 16 k-points): 31 s on 16 vCPUs (AMD EPYC).", "Our DFT code, r²SCAN single point with band energies (28 atoms, 4×4×4 k-mesh, bands at 4 k-points): 10 s on 4 vCPUs (AMD EPYC).", "Our DFT code, r²SCAN DFPT Γ-point phonons, permittivity and Born charges with their ground state (28 atoms, 3×3×3 k-mesh, further k-points of its own for the field's response): 38 s on 16 vCPUs (AMD EPYC).", "pydefect, finite-size charge corrections, 18 runs: 2 to 4 s each on 4 vCPUs, summing to 47 s.", "Its runs, timed or not, include those on the perfect crystal, and the semilocal search for the defect's structures."]}}